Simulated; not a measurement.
{"formula": "LaScCu2Si2", "space_group": "P-3m1", "property": "optical response and colour of a metal", "method": {"name": "r²SCAN", "program": "dft", "known_error": "In our tests on 21 metals, its reflectance near 633 nm missed the measured one by 4 percentage points in the median, but by 19 to 28 in copper, TiN and AuAl₂, and in an earlier test by 38 in VN."}, "notes": ["The spectrum is that of independent particles, without local fields or spin–orbit coupling. The free electrons' damping isn't calculated, but taken as 0.1 eV. The transitions between bands are smeared by 0.1 eV, and their lifetimes, which would smooth peaks and dips, are left out.", "A reflectance is a flat surface's at normal incidence, and the colour is that of its mirror reflection in daylight. They and ε are means over polarisations. The film is free-standing and has that mean ε, and the sunlight is AM1.5G. The sphere is far smaller than the wavelength, and a value for a range is a mean over photon energy. The dip is the lowest clear local minimum from 390 to 750 nm, and its place is only rough.", "r²SCAN puts the filled d bands of Cu too high, so any transitions from them begin too low, in a true metal by some tenths of an eV. r²SCAN misplaces the f levels of La, so the transitions from or to them are unreliable.", "The lowest plasmon is taken as the first energy at which ε₁ rises through zero with an ε₂ under 2, or under 5 if that zero is sharp. The strongest peak of energy loss can lie far higher. Over 8 eV ε₁ often grazes zero, so the plasmon can be many eV wide, and another zero could have counted. Its energy hasn't been tested against measurement."], "values": {"unscreened_plasma_energy_of_free_electrons_eV": 2.92, "least_unscreened_plasma_energy_over_polarisations_eV": 2.18, "polarisation_of_plasmon_and_onset": "across c", "lowest_plasmon_eV": 14.4, "interband_onset_eV": null, "reflectance_percent": {"450 nm": 42, "550 nm": 51, "633 nm": 46, "650 nm": 45}, "permittivity_at_633_nm": {"ε1": 7.8, "ε2": 16}, "dip_in_reflectance": {"wavelength_nm": 400, "reflectance_percent": 38}, "interband_ε2": {"0.5 eV": 32, "0.75 eV": 26, "1 eV": 23, "1.25 eV": 18, "1.5 eV": 17, "2 eV": 17, "3 eV": 10, "5 eV": 8.2}, "colour_CIELAB": {"L*": 75, "a*": -4, "b*": 7, "C*": 8}, "sunlight_absorbed_by_an_opaque_piece_percent": 51, "daylight_through_a_10_nm_film_percent": 26, "width_of_hyperbolic_range_eV": 0.0, "absorption_of_a_small_sphere_in_water_um2_per_um3": {"400 to 700 nm": 16, "700 to 1350 nm": 6.3}, "mean_interband_ε2_from_800_to_2500_nm": 22}, "structure": {"cell": {"a": 4.153, "c": 7.378}, "sites": [["La", "1a", 0, 0, 0], ["Sc", "1b", 0, 0, 0.5], ["Cu", "2d", "1/3", "2/3", 0.3136], ["Si", "2d", "1/3", "2/3", 0.7158]], "relaxed_in": "r²SCAN", "starting_structure": "a calculated one from the Alexandria database"}, "ground_state": {"method": "r²SCAN", "program": "dft", "energy_above_hull_meV_per_atom": 0, "magnetic_order": "none"}, "notes_on_the_results": {"notes": ["The free electrons' plasma energy is 2.92 eV (3.2 across c and 2.2 along c). The plasmon is given for light polarised across c, where the crystal conducts best. That polarisation's ε₁ first rises through zero at 0.76 eV, but with an ε₂ of 20 that is too damped to count as a plasmon. The lowest zero that is sharp, or has little loss, is the plasmon at 14.40 eV.", "Up to 8 eV, the mean ε₂ of the transitions between bands has a local peak of 13 at 3.9 eV. For light polarised across c, the ε₂ of the transitions between bands is already over 1 at 0.3 eV, the lowest energy that is looked at, so no onset is given. A clear window, in which it stays under 1 just above the plasmon, is looked for only where the plasmon lies under 5 eV.", "The absorption of a small sphere of it in water has no strong, clear peak between 0.5 and 5 eV, but rises to 56 μm² per μm³ by 5 eV. The sphere's plasmon needs ε₁ near −3.5 and a small ε₂.", "From 2.21 eV to 2.84 eV, ε₁ is negative for one polarisation and positive for another, and that is the widest of several such stretches. But to count as hyperbolic it has to be larger in size than ε₂ in both, and no such range is 0.05 eV wide. Within that stretch it comes nearest at 2.42 eV, where ε is 2.1 + 13i across c and −2.5 + 15i along c."]}, "run_times": {"this_property": ["r²SCAN single point with independent-particle optics (6 atoms, 648 k-points, 50 empty bands, k·p interpolation between the k-points): 23 min on 4 vCPUs (AMD EPYC)."]}}